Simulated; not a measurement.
{"formula": "MgRhCuGa", "space_group": "F-43m", "property": "orbital make-up of the electronic states", "method": {"name": "r²SCAN, with Löwdin's projections of the states", "program": "our DFT code", "known_error": "In our tests on 61 crystals, our DFT code and VASP agreed within 0.05 eV on a centre and 1 point on a share nine times in ten, but another choice of orbitals often changes a share by 10 to 60% of itself, and typically moves a centre by 0.1 eV, or by 0.3 for an early metal's d and 0.7 for a metal's p."}, "notes": ["Our DFT code projects the states on free atoms' orbitals, made orthogonal by Löwdin's method, and our own script averages over energy, so counts and shares are approximate.", "A shell's centre is the mean energy of the middle 80% of its filled states, over all its element's atoms, and its marks are the means around their 10% and 90% points. Its count includes its share of the bonds, so a formally empty shell has one too.", "Energies are from the Fermi level, and states are counted down to −12 eV, or −17 for Ga 4s and Ga 4p. A shell may have gaps between its marks, so its centre is a mean and needn't be a level. Weight in a distant band can pull a mark far out, and the centre too.", "Densities of states are of both spins, and are converged to about 5%, except beside narrow peaks and in dips. Those at the Fermi level are averaged over about 0.1 eV, so beside a steep edge they take in its tail.", "The rest of the states lies in shells that aren't named, such as most elements' outer s, or in no orbital, as between the atoms. Most metals' empty p shells aren't projected on, so their neighbours' counts and shares take in part of that weight."], "structure": {"cell": {"a": 6.055}, "sites": [["Mg", "4a", 0, 0, 0], ["Rh", "4c", 0.25, 0.25, 0.25], ["Cu", "4d", 0.75, 0.75, 0.75], ["Ga", "4b", 0.5, 0.5, 0.5]], "relaxed_in": "r²SCAN", "starting_structure": "a calculated one from the Alexandria database"}, "values": {"filled_shells": {"Rh 4d": {"electrons_per_atom": 8.7, "centre_eV": -2.59, "lower_mark_eV": -4.6, "upper_mark_eV": -1.2}, "Cu 3d": {"electrons_per_atom": 9.8, "centre_eV": -3.51, "lower_mark_eV": -4.3, "upper_mark_eV": -2.5}, "Ga 4s": {"electrons_per_atom": 1.3, "centre_eV": -7.48, "lower_mark_eV": -9.2, "upper_mark_eV": -3.2}, "Ga 4p": {"electrons_per_atom": 2.8, "centre_eV": -3.73, "lower_mark_eV": -6.2, "upper_mark_eV": -0.7}}, "states_at_the_fermi_level_per_eV_per_atom": 0.42, "mean_states_per_eV_per_atom_in_ranges_from_the_fermi_level": {"−1.5 to 0 eV": 0.37, "−0.3 to 0 eV": 0.44, "0 to 0.3 eV": 0.39, "0 to 1.5 eV": 0.31}, "shares_at_the_fermi_level_percent": {"Rh 4d": 41, "Ga 4p": 30, "Cu 3d": 7, "Ga 4s": 4, "the rest": 18}, "states_at_the_fermi_level_per_eV_per_atom_of_its_element": {"Rh 4d": 0.69, "Cu 3d": 0.12, "Ga 4s": 0.068, "Ga 4p": 0.5}}, "ground_state": {"method": "r²SCAN", "program": "our DFT code", "energy_above_hull_meV_per_atom": 109, "magnetic_order": "none"}, "notes_on_the_results": {"notes": ["Within 1.5 eV of the Fermi level the density of states, per eV and atom and averaged over about 0.1 eV, is highest (0.63) at the lower end of that range. Within 1.5 eV of the Fermi level it is lowest (0.23) at −1.15 eV."]}, "run_times": {"this_property": ["Our DFT code, r²SCAN single point with density of states (4 atoms, 10×10×10 k-mesh, 19×19×19 k-mesh for the density of states): 28 s on 4 vCPUs (Intel Xeon)."]}}